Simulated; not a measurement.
{"formula": "NiP2Se6", "space_group": "C2", "property": "band gap", "method": {"name": "HSE06, without phonons or spin–orbit coupling, but for the values that name the coupling", "program": "dft", "known_error": "In our tests on eight compounds of Cr, Fe, Co or Ni without moments, HSE06's gap was always wider than the measured one, by 0.5 to 2.3 eV, about as much as it lay above plain r²SCAN's."}, "notes": ["HSE06's band edges were sought on its k-mesh, at points where the ground state's bands lie at or near their edges, and where its own levels pointed to a narrower gap. So a place that symmetry doesn't fix is usually taken from those bands, and is only rough.", "Coordinates of k are in the reciprocal axes of the conventional cell."], "values": {"band_gap_eV": 0.7, "gap_type": "indirect", "valence_top_at": "Γ", "conduction_bottom_at": "near k = (0.1, 1, 0.4)", "least_direct_gap_eV": 0.91, "least_direct_gap_at": "near k = (0.2, 0.99, 0.33)", "band_gap_with_spin_orbit_eV": 0.61}, "structure": {"cell": {"a": 6.084, "b": 10.543, "c": 6.838, "beta": 106.07}, "sites": [["Ni", "2a", 0, 0, 0], ["P", "4c", 0.0515, 0.667, 0.1648], ["Se", "4c", 0.2271, 0.8501, 0.245], ["Se", "4c", 0.224, 0.1511, 0.2422], ["Se", "4c", 0.2265, -0.001, 0.7591]], "relaxed_in": "r²SCAN+rVV10", "starting_structure": "a calculated one from the Alexandria database"}, "ground_state": {"method": "r²SCAN+rVV10", "program": "dft", "energy_above_hull_meV_per_atom": 45, "band_gap_eV": 0.28, "magnetic_order": "none"}, "notes_on_the_results": {"notes": ["The gap with spin–orbit coupling is HSE06's, less the 0.09 eV that the coupling takes from the gap in r²SCAN on this structure."]}, "run_times": {"this_property": ["HSE06 single point with band energies, 3 runs (9 atoms, 80 k-points): from 59 s (bands at 8 k-points) to 82 s (bands at 17 k-points) on 16 vCPUs (AMD EPYC), summing to 3.5 min.", "HSE06 single point (9 atoms, 80 k-points): 99 s on 16 vCPUs (AMD EPYC).", "r²SCAN single point, 2 runs (9 atoms): 13 s (48 k-points) and 28 s (180 k-points) on 4 vCPUs (AMD EPYC).", "r²SCAN single point with band energies (9 atoms, 108 k-points, bands at 197 k-points): 27 s on 16 vCPUs (AMD EPYC).", "r²SCAN single point with band energies, 2 runs (9 atoms, 108 k-points): 23 s (bands at 34 k-points) and 44 s (bands at 72 k-points) on 4 vCPUs (AMD EPYC).", "r²SCAN+SOC single point with band energies (9 atoms, 80 k-points, with a search for the band edges over many further k-points): 50 s on 16 vCPUs (AMD EPYC).", "Together these used 1.8 vCPU-hours.", "Of these, the runs added for a study of the band edges with spin–orbit coupling (methods run: r²SCAN, r²SCAN+SOC) used 28 vCPU-minutes.", "A calculation may also rest on runs that weren't added for it."]}}